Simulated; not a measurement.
{"formula": "Zr5AgSb3", "space_group": "P6_3/mcm", "property": "relaxed structure and formation energy", "method": {"name": "r²SCAN", "program": "dft", "known_error": "On compounds other than oxides and halides in our tests, it missed measured formation enthalpies by 0.06 eV per atom and volumes by 1.6% on average. Its competing phases and elements may have used one too. Put on one zero, their energies agreed within 0.13 meV per atom in nine of ten, but about one magnetic run in fifty ended in another state."}, "notes": ["A learned potential took the relaxation's first steps, and DFT finished it. No distortion of lower symmetry was looked for, except any that an order of spins or orbitals brings, so the crystal may be unstable against one.", "The values with spin–orbit coupling rest on a further run, with no atom moved. All the others leave it out.", "The hull is built from a list of measured and predicted phases of these elements, in the same method. Most of those were relaxed by a learned potential and then loosely by DFT, which in a few left the potential's cell as it was.", "In our tests the cohesive energies of 22 transition metals missed by 0.4 eV per atom on average, and a compound carries its elements' errors in proportion.", "The states at the Fermi level are averaged over about 0.1 eV.", "A label such as Zr1 counts that element's sites, in the structure's order.", "The formation energy is relative to ω-Zr (lower in r²SCAN than its usual form), fcc Ag and rhombohedral Sb.", "Our list of phases has no other structure of this formula, so none was compared."], "values": {"formation_energy_eV_per_atom": -0.715, "energy_above_hull_meV_per_atom": 0, "cohesive_energy_eV_per_atom": 5.04, "band_gap_eV": 0.0, "states_at_fermi_level_per_eV_per_atom": 0.49, "unenhanced_sommerfeld_coefficient_mJ_per_K2_per_mol_of_atoms": 1.16, "density_g_per_cm3": 7.99, "volume_Å3_per_atom": 21.45, "magnetic_order": "none", "formation_energy_with_spin_orbit_eV_per_atom": -0.716, "band_gap_with_spin_orbit_eV": 0.0, "states_at_fermi_level_with_spin_orbit_per_eV_per_atom": 0.49, "dimensions_of_bonding": 3, "is_polar": false, "nearest_neighbours_Å": {"Zr–Ag": 2.84, "Zr–Zr": 2.94, "Zr–Sb": 2.97}, "neighbours": {"Zr1": "8 Zr (2 at 2.94 and 6 at 3.49 Å) and 6 Sb at 3.09 Å", "Zr2": "2 Ag at 2.84 Å, 5 Sb (3 at 2.97 and 2 at 3.07 Å) and 4 Zr at 3.49 Å", "Ag": "6 Zr at 2.84 Å and 2 Ag at 2.94 Å", "Sb": "9 Zr (3 at 2.97, 2 at 3.07 and 4 at 3.09 Å)"}, "shortest_distances_of_other_pairs_Å": {"Sb–Sb": 3.61, "Ag–Sb": 3.62}, "lowest_mixture_of_other_formulas": [{"formula": "Zr10Sb7", "space_group": "P-31m", "share_of_atoms": 0.472, "formation_energy_eV_per_atom": -0.831, "structure_is_from": "our own calculations"}, {"formula": "Zr2Sb", "space_group": "I4/mmm", "share_of_atoms": 0.417, "formation_energy_eV_per_atom": -0.745, "structure_is_from": "the Materials Project"}, {"formula": "Ag", "share_of_atoms": 0.111}], "energy_above_that_mixture_meV_per_atom": -13}, "structure": {"cell": {"a": 8.707, "c": 5.882}, "sites": [["Zr", "4d", "1/3", "2/3", 0], ["Zr", "6g", 0.2789, 0, 0.25], ["Ag", "2b", 0, 0, 0], ["Sb", "6g", 0.6201, 0, 0.25]], "relaxed_in": "r²SCAN", "before_relaxation": {"source": "a calculated one from the Materials Project", "space_group": "P6_3/mcm", "cell": {"a": 8.762, "c": 5.892}, "sites": [["Zr", "4d", "1/3", "2/3", 0], ["Zr", "6g", 0.282, 0, 0.25], ["Ag", "2b", 0, 0, 0], ["Sb", "6g", 0.6222, 0, 0.25]]}}, "notes_on_the_results": {"notes": ["The relaxed crystal is itself among the listed phases, one from the Materials Project, and the Materials Project or the COD lists a sample in its space group.", "No lower state came from starting with parallel spins."]}, "run_times": {"relaxation_and_ground_state": ["r²SCAN single point, 4 runs (18 atoms): from 15 s (96 k-points, light settings) to 30 s (96 k-points, spin-polarised, light settings) on 4 vCPUs (AMD EPYC), summing to 90 s.", "r²SCAN single point (18 atoms, 324 k-points): 11 s on 16 vCPUs (AMD EPYC).", "r²SCAN relaxation (18 atoms, 175 k-points, 4 steps): 15 s on 16 vCPUs (AMD EPYC).", "r²SCAN single point with band energies (18 atoms, 175 k-points, bands at 78 k-points): 15 s on 16 vCPUs (AMD EPYC).", "r²SCAN single point with density of states (18 atoms, 80 k-points, 640-point k-mesh for the density of states): 13 s on 16 vCPUs (AMD EPYC).", "r²SCAN+SOC single point with density of states (18 atoms, 80 k-points, 640-point k-mesh for the density of states): 43 s on 16 vCPUs (AMD EPYC).", "Together these used 32 vCPU-minutes."]}}